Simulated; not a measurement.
{"formula": "NaCl", "space_group": "Fm-3m", "property": "Seebeck coefficient against doping and temperature", "of": {"carriers": "holes"}, "method": {"name": "Boltzmann equation at a constant relaxation time, on r²SCAN's bands with spin–orbit coupling", "program": "The DFT code and BoltzTraP2 26.3.1", "known_error": "In our only tests with gaps over 1 eV in r²SCAN, on three oxides and TiCoSb, whose gaps reach 2.2 eV, it fell short of all 14 measured coefficients, typically by a third."}, "notes": ["BoltzTraP2 interpolated the bands from 67 k-points that symmetry leaves distinct, and misses further points near the edges by about 1 meV.", "Each mass is that of one parabolic band with as many holes and the same conductivity or Seebeck coefficient.", "While one sign of carrier conducts, the coefficient depends on how the relaxation time changes with energy, and not on its length. The second set of values has scattering in proportion to the density of states, which in doped crystals missed measurements by more, nearly always falling short, and sometimes had the wrong sign.", "Doping only moves the Fermi level in the static crystal's bands, which is crude at 10²¹ per cm³. Phonon drag and polarons are left out, and whether the crystal can be so doped or so heated isn't calculated.", "The remaining notes are on the crystal's structure and ground state.", "The gap of a halide in r²SCAN is typically 25 to 35% too narrow, by our tests."], "caution": "Some of these results are doubtful; see the notes after them.", "structure": {"cell": {"a": 5.608}, "sites": [["Na", "4a", 0, 0, 0], ["Cl", "4b", 0.5, 0.5, 0.5]], "relaxed_in": "r²SCAN", "starting_structure": "a measured one from the Crystallography Open Database"}, "values": {"net_doping_per_cm3": [1e+18, 1e+19, 1e+20, 1e+21], "seebeck_coefficient_microvolt_per_K": {"300 K": [696, 498, 304, 143], "600 K": [823, 625, 428, 244], "900 K": [893, 695, 497, 304]}, "seebeck_coefficient_with_scattering_by_density_of_states_microvolt_per_K": {"300 K": [623, 425, 232, 76], "600 K": [732, 534, 338, 158], "900 K": [803, 605, 408, 220]}, "conductivity_over_relaxation_time_1e18_per_ohm_m_s": {"300 K": [0.0084, 0.084, 0.83, 7.5], "600 K": [0.0074, 0.074, 0.73, 7.1], "900 K": [0.0068, 0.068, 0.68, 6.7]}, "fermi_level_below_the_valence_band_top_eV": {"300 K": [-0.14, -0.08, -0.02, 0.06], "600 K": [-0.35, -0.23, -0.11, 0.02], "900 K": [-0.59, -0.41, -0.23, -0.04]}, "conductivity_mass_in_electron_masses": {"300 K": [3.4, 3.4, 3.4, 3.8], "600 K": [3.8, 3.8, 3.8, 4.0], "900 K": [4.1, 4.1, 4.1, 4.2]}, "seebeck_mass_in_electron_masses": {"300 K": [4.8, 4.8, 4.9, 5.7], "600 K": [6.4, 6.4, 6.5, 7.0], "900 K": [7.4, 7.4, 7.4, 7.6]}, "highest_power_factor_over_relaxation_time_1e10_W_per_m_K2_s": {"300 K": 15, "600 K": 43, "900 K": 62}, "doping_at_that_power_factor_per_cm3": {"300 K": 1e+21, "600 K": 1e+21, "900 K": 1e+21}, "seebeck_coefficient_at_that_power_factor_microvolt_per_K": {"300 K": 143, "600 K": 244, "900 K": 304}, "gap_of_these_bands_eV": 5.93}, "ground_state": {"method": "r²SCAN", "program": "dft", "energy_above_hull_meV_per_atom": 0, "magnetic_order": "none"}, "notes_on_the_results": {"notes": ["The bands have a gap of 5.93 eV, against a gap of 5.97 eV without spin–orbit coupling.", "Within 0.3 eV of their top, the valence bands have maxima at Γ (one valley, shared by 2 bands) and at Γ (one valley, 0.12 eV lower).", "The highest power factor is sought among the dopings of 10¹⁷ to 10²¹ per cm³ that give the coefficient the carriers' own sign, and leave the Fermi level within 0.5 eV of the gap. At 300, 600 and 900 K it is still rising at one of those limits."]}, "run_times": {"this_property": ["r²SCAN+SOC single point with band energies, 3 runs (2 atoms, 6×6×6 k-mesh): from 5 s (bands at 34 k-points) to 6 s (bands at 45 k-points) on 4 vCPUs (AMD EPYC), summing to 16 s.", "BoltzTraP2, band interpolation and Boltzmann transport (2 atoms, 4 bands, 67 irreducible k-points): 8 s on 4 vCPUs (AMD EPYC).", "BoltzTraP2, band interpolation and search for valleys (2 atoms, 4 bands, 67 irreducible k-points): 4 s on 4 vCPUs (AMD EPYC).", "Together these used 1.9 vCPU-minutes."]}}